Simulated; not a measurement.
{"formula": "SrY2RhO6", "space_group": "P2_1/c", "property": "infrared spectrum", "method": {"name": "r²SCAN, from the harmonic vibrations at Γ and the Born charges, with those charges from Berry phases, and with the electronic permittivity in HSE06", "program": "dft", "known_error": "In our tests of r²SCAN on 200 measured infrared and Raman lines of 41 crystals, half of the frequencies were within 1.6% and nine in ten within 7%, soft ones worst, but no intensity was compared with a measurement; none of those tests was on a magnet."}, "notes": ["In our tests HSE06's electronic permittivity was 5% below the measured one in MnO, and 7 to 25% below PBEsol+U's in four oxides.", "By symmetry, the optical modes are 12Ag + 12Bg, seen in Raman spectra alone; and 17Au + 16Bu, seen in infrared spectra alone.", "Only a few kinds of bond are examined in naming a mode's motion, so it may also stretch others.", "The lines are at their harmonic, transverse frequencies. Stability away from Γ wasn't calculated. Intensities are areas, averaged over directions and for a mole of the formula as it's written. A relative one has the largest as 100, and is null where symmetry forbids the line. Brackets give the direction of the field that is absorbed. Only the main shares of the kinetic energy are given.", "The remaining notes are on the crystal's structure and ground state.", "r²SCAN can choose the wrong magnetic order, or give one to a crystal that really has none."], "caution": "Some of these results are doubtful; see the notes after them.", "structure": {"cell": {"a": 5.482, "b": 5.976, "c": 9.948, "beta": 123.19}, "sites": [["Y", "4e", 0.2126, 0.0372, 0.7198], ["Sr", "2a", 0, 0, 0], ["Rh", "2d", 0.5, 0, 0.5], ["O", "4e", 0.1644, 0.1539, 0.4762], ["O", "4e", 0.2247, 0.7378, 0.3828], ["O", "4e", 0.4273, 0.124, 0.2866]], "relaxed_in": "r²SCAN", "starting_structure": "a guess, made by putting other elements into a known structure and scaling its cell"}, "values": {"infrared_active_lines": 33, "strongest_line_cm-1": 404, "its_intensity_km_per_mol": 1255, "total_intensity_km_per_mol": 9182, "highest_polar_longitudinal_frequency_cm-1": 710, "lines": [{"frequency_cm-1": 30, "symmetry": "Au (∥ b)", "relative_intensity": 1, "raman_active": false, "kinetic_energy": "Sr 63%, Y 18%"}, {"frequency_cm-1": 73, "symmetry": "Bu (⊥ b)", "relative_intensity": 9, "raman_active": false, "kinetic_energy": "Sr 72%"}, {"frequency_cm-1": 95, "symmetry": "Au (∥ b)", "relative_intensity": 3, "raman_active": false, "kinetic_energy": "Y 42%, Sr 37%"}, {"frequency_cm-1": 102, "symmetry": "Ag", "relative_intensity": null, "raman_active": true, "kinetic_energy": "Y 66%, O 34%"}, {"frequency_cm-1": 125, "symmetry": "Bg", "relative_intensity": null, "raman_active": true, "kinetic_energy": "Y 93%"}, {"frequency_cm-1": 127, "symmetry": "Au (∥ b)", "relative_intensity": 0, "raman_active": false, "kinetic_energy": "Sr 41%, Rh 31%, O 22%"}, {"frequency_cm-1": 131, "symmetry": "Bu (⊥ b)", "relative_intensity": 4, "raman_active": false, "kinetic_energy": "Sr 43%, Rh 23%, O 23%"}, {"frequency_cm-1": 134, "symmetry": "Bu (⊥ b)", "relative_intensity": 5, "raman_active": false, "kinetic_energy": "Y 38%, Sr 34%, Rh 19%"}, {"frequency_cm-1": 136, "symmetry": "Au (∥ b)", "relative_intensity": 0, "raman_active": false, "kinetic_energy": "Y 56%, Sr 33%"}, {"frequency_cm-1": 157, "symmetry": "Bu (⊥ b)", "relative_intensity": 7, "raman_active": false, "kinetic_energy": "Sr 47%, Rh 31%"}, {"frequency_cm-1": 167, "symmetry": "Ag", "relative_intensity": null, "raman_active": true, "kinetic_energy": "Y 71%, O 29%"}, {"frequency_cm-1": 169, "symmetry": "Au (∥ b)", "relative_intensity": 3, "raman_active": false, "kinetic_energy": "Rh 51%, O 32%", "motion": "shifts RhO₆ groups"}, {"frequency_cm-1": 172, "symmetry": "Bg", "relative_intensity": null, "raman_active": true, "kinetic_energy": "O 61%, Y 39%"}, {"frequency_cm-1": 179, "symmetry": "Bu (⊥ b)", "relative_intensity": 45, "raman_active": false, "kinetic_energy": "Y 54%, O 19%, Rh 17%"}, {"frequency_cm-1": 182, "symmetry": "Ag", "relative_intensity": null, "raman_active": true, "kinetic_energy": "Y 94%"}, {"frequency_cm-1": 196, "symmetry": "Au (∥ b)", "relative_intensity": 2, "raman_active": false, "kinetic_energy": "Y 51%, Rh 28%"}, {"frequency_cm-1": 206, "symmetry": "Bg", "relative_intensity": null, "raman_active": true, "kinetic_energy": "Y 77%, O 23%"}, {"frequency_cm-1": 215, "symmetry": "Bg", "relative_intensity": null, "raman_active": true, "kinetic_energy": "Y 63%, O 37%"}, {"frequency_cm-1": 215, "symmetry": "Bu (⊥ b)", "relative_intensity": 45, "raman_active": false, "kinetic_energy": "Y 49%, O 23%, Rh 21%"}, {"frequency_cm-1": 216, "symmetry": "Au (∥ b)", "relative_intensity": 15, "raman_active": false, "kinetic_energy": "Sr 49%, Rh 26%, O 17%"}, {"frequency_cm-1": 232, "symmetry": "Au (∥ b)", "relative_intensity": 7, "raman_active": false, "kinetic_energy": "Y 45%, O 42%", "motion": "stretches Y–O"}, {"frequency_cm-1": 233, "symmetry": "Ag", "relative_intensity": null, "raman_active": true, "kinetic_energy": "Y 53%, O 47%"}, {"frequency_cm-1": 274, "symmetry": "Ag", "relative_intensity": null, "raman_active": true, "kinetic_energy": "O 94%", "motion": "stretches Y–O"}, {"frequency_cm-1": 277, "symmetry": "Bg", "relative_intensity": null, "raman_active": true, "kinetic_energy": "O 95%", "motion": "turns RhO₆ groups"}, {"frequency_cm-1": 280, "symmetry": "Bu (⊥ b)", "relative_intensity": 8, "raman_active": false, "kinetic_energy": "Sr 39%, Y 36%, O 18%"}, {"frequency_cm-1": 283, "symmetry": "Au (∥ b)", "relative_intensity": 9, "raman_active": false, "kinetic_energy": "O 55%, Sr 19%, Rh 18%"}, {"frequency_cm-1": 298, "symmetry": "Au (∥ b)", "relative_intensity": 2, "raman_active": false, "kinetic_energy": "O 74%, Rh 18%", "motion": "bends RhO₆ groups"}, {"frequency_cm-1": 306, "symmetry": "Bu (⊥ b)", "relative_intensity": 4, "raman_active": false, "kinetic_energy": "O 77%", "motion": "bends RhO₆ groups"}, {"frequency_cm-1": 306, "symmetry": "Ag", "relative_intensity": null, "raman_active": true, "kinetic_energy": "O 99%", "motion": "turns RhO₆ groups"}, {"frequency_cm-1": 308, "symmetry": "Bu (⊥ b)", "relative_intensity": 5, "raman_active": false, "kinetic_energy": "O 72%, Rh 21%", "motion": "bends RhO₆ groups"}, {"frequency_cm-1": 320, "symmetry": "Bg", "relative_intensity": null, "raman_active": true, "kinetic_energy": "O 94%", "motion": "turns RhO₆ groups"}, {"frequency_cm-1": 321, "symmetry": "Au (∥ b)", "relative_intensity": 31, "raman_active": false, "kinetic_energy": "O 81%", "motion": "bends RhO₆ groups"}, {"frequency_cm-1": 339, "symmetry": "Ag", "relative_intensity": null, "raman_active": true, "kinetic_energy": "O 99%", "motion": "bends RhO₆ groups"}, {"frequency_cm-1": 344, "symmetry": "Bu (⊥ b)", "relative_intensity": 5, "raman_active": false, "kinetic_energy": "O 83%, Rh 16%", "motion": "bends RhO₆ groups"}, {"frequency_cm-1": 361, "symmetry": "Au (∥ b)", "relative_intensity": 1, "raman_active": false, "kinetic_energy": "O 80%, Rh 16%", "motion": "bends RhO₆ groups"}, {"frequency_cm-1": 372, "symmetry": "Bu (⊥ b)", "relative_intensity": 84, "raman_active": false, "kinetic_energy": "O 72%, Rh 23%", "motion": "bends RhO₆ groups"}, {"frequency_cm-1": 391, "symmetry": "Bg", "relative_intensity": null, "raman_active": true, "kinetic_energy": "O 94%", "motion": "bends RhO₆ groups"}, {"frequency_cm-1": 404, "symmetry": "Bu (⊥ b)", "relative_intensity": 100, "raman_active": false, "kinetic_energy": "O 81%, Rh 15%", "motion": "bends RhO₆ groups"}, {"frequency_cm-1": 416, "symmetry": "Au (∥ b)", "relative_intensity": 13, "raman_active": false, "kinetic_energy": "O 81%", "motion": "stretches Y–O"}, {"frequency_cm-1": 427, "symmetry": "Bg", "relative_intensity": null, "raman_active": true, "kinetic_energy": "O 95%", "motion": "stretches Y–O"}, {"frequency_cm-1": 437, "symmetry": "Ag", "relative_intensity": null, "raman_active": true, "kinetic_energy": "O 95%", "motion": "bends RhO₆ groups"}, {"frequency_cm-1": 443, "symmetry": "Au (∥ b)", "relative_intensity": 83, "raman_active": false, "kinetic_energy": "O 88%", "motion": "stretches Rh–O antisymmetrically"}, {"frequency_cm-1": 446, "symmetry": "Bu (⊥ b)", "relative_intensity": 64, "raman_active": false, "kinetic_energy": "O 83%, Rh 16%", "motion": "stretches Rh–O antisymmetrically"}, {"frequency_cm-1": 469, "symmetry": "Au (∥ b)", "relative_intensity": 45, "raman_active": false, "kinetic_energy": "O 93%", "motion": "bends RhO₆ groups"}, {"frequency_cm-1": 470, "symmetry": "Ag", "relative_intensity": null, "raman_active": true, "kinetic_energy": "O 99%", "motion": "bends RhO₆ groups"}, {"frequency_cm-1": 476, "symmetry": "Ag", "relative_intensity": null, "raman_active": true, "kinetic_energy": "O 99%", "motion": "stretches Rh–O antisymmetrically"}, {"frequency_cm-1": 482, "symmetry": "Bu (⊥ b)", "relative_intensity": 7, "raman_active": false, "kinetic_energy": "O 89%", "motion": "stretches Y–O"}, {"frequency_cm-1": 498, "symmetry": "Bg", "relative_intensity": null, "raman_active": true, "kinetic_energy": "O 97%", "motion": "stretches Rh–O antisymmetrically"}, {"frequency_cm-1": 520, "symmetry": "Ag", "relative_intensity": null, "raman_active": true, "kinetic_energy": "O 100%", "motion": "stretches Rh–O"}, {"frequency_cm-1": 529, "symmetry": "Bg", "relative_intensity": null, "raman_active": true, "kinetic_energy": "O 97%", "motion": "stretches Y–O"}, {"frequency_cm-1": 552, "symmetry": "Bu (⊥ b)", "relative_intensity": 10, "raman_active": false, "kinetic_energy": "O 96%", "motion": "bends RhO₆ groups"}, {"frequency_cm-1": 566, "symmetry": "Au (∥ b)", "relative_intensity": 9, "raman_active": false, "kinetic_energy": "O 85%", "motion": "stretches Y–O"}, {"frequency_cm-1": 574, "symmetry": "Bg", "relative_intensity": null, "raman_active": true, "kinetic_energy": "O 99%", "motion": "stretches Y–O"}, {"frequency_cm-1": 581, "symmetry": "Au (∥ b)", "relative_intensity": 27, "raman_active": false, "kinetic_energy": "O 85%", "motion": "stretches Rh–O antisymmetrically"}, {"frequency_cm-1": 587, "symmetry": "Bu (⊥ b)", "relative_intensity": 75, "raman_active": false, "kinetic_energy": "O 88%", "motion": "stretches Rh–O antisymmetrically"}, {"frequency_cm-1": 656, "symmetry": "Bg", "relative_intensity": null, "raman_active": true, "kinetic_energy": "O 100%", "motion": "stretches Rh–O"}, {"frequency_cm-1": 664, "symmetry": "Ag", "relative_intensity": null, "raman_active": true, "kinetic_energy": "O 100%", "motion": "stretches Rh–O"}]}, "ground_state": {"method": "r²SCAN", "program": "dft", "energy_above_hull_meV_per_atom": 139, "magnetic_order": "antiferromagnetic"}, "notes_on_the_results": {"notes": ["The second strongest line, at 372 cm⁻¹, is 84% as strong as the strongest, so a small error could make them change places.", "The Born charges, as means over directions and each element's atoms, are 3.91 for Y, 2.83 for Sr, 3.97 for Rh and −2.44 for O. A line's dipole needn't follow from the mean Born charges, since their principal values run from 2.41 to 3.53 for Sr, from 2.73 to 5.28 for Rh and from −3.84 to −1.26 for O.", "The polar mode at 30 cm⁻¹ is so soft that it would need more k-points than we allow.", "The remaining notes are on the crystal's structure and ground state.", "The crystal's relaxation moved far from the starting structure.", "Without a U, the gap in r²SCAN of a compound with moments on an open d shell can be several times too narrow.", "The ground state leaves out spin–orbit coupling, which is strong on Rh, and can change or remove the moments, and with them the order and any gap."]}, "run_times": {"this_property": ["r²SCAN finite-difference Γ-point phonons with their ground state (40 atoms, 80 k-points, spin-polarised): 31 min on 16 vCPUs (AMD EPYC).", "r²SCAN single point with Berry-phase polarisation, 31 runs (40 atoms, 112 k-points, spin-polarised): 51 s to 6.6 min each on 16 vCPUs, summing to 95 min.", "HSE06 single point (40 atoms, 18 k-points, spin-polarised): 2.0 min on 16 vCPUs (AMD EPYC).", "HSE06 DFPT permittivity and Born charges with their ground state (40 atoms, 18 k-points, further k-points of its own for the field's response, spin-polarised): 20 min on 32 vCPUs (Intel Xeon).", "Together these used 45 vCPU-hours."]}}